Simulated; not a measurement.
{"formula": "BaSrCu2Se2F2", "space_group": "P4mm", "property": "point defect", "of": {"defect": "Se vacancy", "site": ["Se", "1a", 0, 0, 0.501]}, "method": {"name": "DD-RSH-CAM supercell at one k-point, with the atoms held where r²SCAN left them after a search in PBEsol, and corrected for its size", "program": "VASP 6.6.1, with our DFT code for the band gap and the permittivities, and pydefect 0.10.1 for the correction", "known_error": "Seven anion vacancies' levels were 0.2 eV from measured ones on average."}, "notes": ["Only the nearest neighbours are listed, so longer bonds may be left out.", "The remaining notes are on the crystal's structure and ground state.", "r²SCAN puts Cu's and Ag's filled d levels too high, so such a compound's gap is typically 0.6 to 1.1 eV too narrow, and can close."], "caution": "Some of these results are doubtful; see the notes after them.", "structure": {"cell": {"a": 4.134, "c": 9.022}, "sites": [["Ba", "1a", 0, 0, 0], ["Sr", "1b", 0.5, 0.5, 0.3323], ["Cu", "2c", 0.5, 0, 0.659], ["Se", "1a", 0, 0, 0.501], ["Se", "1b", 0.5, 0.5, 0.8199], ["F", "2c", 0.5, 0, 0.1803]], "relaxed_in": "r²SCAN", "starting_structure": "a calculated one from the Open Quantum Materials Database"}, "values": {"host_band_gap_eV": 3.45, "stable_charges": [2, 0, -1, -2], "further_charges_may_be_stable": true, "transition_levels": [{"charges": "+2/0", "above_valence_band_eV": 1.18, "below_conduction_band_eV": 2.27}, {"charges": "0/-1", "above_valence_band_eV": 3.03, "below_conduction_band_eV": 0.42}, {"charges": "-1/-2", "above_valence_band_eV": 3.2, "below_conduction_band_eV": 0.25}]}, "ground_state": {"method": "r²SCAN", "program": "our DFT code", "energy_above_hull_meV_per_atom": 6, "magnetic_order": "none"}, "notes_on_the_results": {"notes": ["Charges from +2 to −2 were calculated, in a supercell of 64 atoms whose images lie 11.7 Å apart. There, at one mean-value k-point, away from Γ, VASP relaxed 13 defect structures with PBEsol, and then, with r²SCAN, the best at each charge that the defect held. A relaxation stops, often at its first step in the second functional, once it is predicted to gain under 4 meV more in the first or 8 meV in the second, and that gain is counted. One that runs out of steps may have up to 50 meV left. The size correction (after Kumagai and Oba) uses a static permittivity of 11.9 to 13.1 by axis. Of two sites it is on the one that is lowest at a charge of +2, by 0.27 eV in PBEsol. Its other charges were started only there, and on another site its levels may differ.", "VASP then ran DD-RSH-CAM on five of the defect's structures and on the perfect cell, with the atoms held. Those are the states that were stable in r²SCAN or might become so, and the hybrid hasn't tested any other charge. The valence-band top is the perfect cell's highest level, moved by r²SCAN's step from its k-point to the true top, and the gap of 3.4 eV is DD-RSH-CAM's by our DFT code. DD-RSH-CAM's share of exact exchange falls from 100% at short range to 18% at long range, which is the inverse of the crystal's electronic permittivity, and is half way between at 0.4 Å. In our tests DD-RSH-CAM gives Cu₂O its measured gap, but makes those of CuCl, CuBr and CuI 0.5 to 0.8 eV too wide.", "As the Fermi level rises through the gap, the defect's charge goes from +2 to 0, then −1, then −2. (+2/0) lies 1.18 eV above the valence-band top and 2.27 eV below the conduction-band bottom. It takes more than one electron at once, but there the charge +1 lies 0.03 eV higher, so near that a negative U isn't shown. (0/−1) lies 3.03 eV above the valence-band top and 0.42 eV below the conduction-band bottom. (−1/−2) lies 3.20 eV above the valence-band top and 0.25 eV below the conduction-band bottom.", "Counting from the valence-band top, the study from r²SCAN's energies, in HSE06's gap of 2.5 eV, has (+2/0) at 0.50 eV; (0/−1) at 2.33 eV; (−1/−2) at 2.42 eV. That puts (+2/0) 2.03 eV, (0/−1) 0.20 eV and (−1/−2) 0.11 eV below HSE06's conduction-band bottom.", "At a charge of +2, its 4 nearest Cu (at first 2.51 Å away) move about 0.6 Å outwards. At a charge of 0, its 4 nearest Cu (at first 2.51 Å away) move by 0.1 to 0.6 Å inwards. At a charge of −1, with one unpaired electron and 54% of the atoms' spin on four Cu, one Cu atom nearby moves 1.0 Å towards the site, and then has 3 Cu at 2.40 to 2.44 Å, 1 Se at 2.91 Å and 2 Sr at 3.39 Å, while one other Cu atom moves 0.9 Å towards the site. At a charge of −2, one Cu atom nearby moves 1.3 Å towards the site, and then has 3 Cu at 2.31 to 2.41 Å and 2 Sr at 3.14 to 3.17 Å, while one other Cu atom moves 1.1 Å towards the site.", "That near the conduction-band bottom, and at so high a charge, (−1/−2) may not lie in the gap at all, given the error of the correction for the cell's size.", "The charge −1 is stable by only 0.09 eV, which is within this method's error, so it may not be stable at all."]}, "run_times": {"this_property": ["Our DFT code, r²SCAN DFPT permittivity and Born charges with their ground state (8 atoms, 100 k-points, further k-points of its own for the field's response): 73 s on 4 vCPUs (AMD EPYC).", "Our DFT code, RPA@r²SCAN dielectric matrix at one q-point with its ground state (8 atoms, 4 k-points, 643 empty bands, 150 eV screening cutoff): 7 s on 16 vCPUs (AMD EPYC).", "Our DFT code, DD-RSH-CAM single point (8 atoms, 64 k-points): 43 s on 16 vCPUs (Intel Xeon).", "Our DFT code, r²SCAN single point (8 atoms, 64 k-points): 7 s on 4 vCPUs (Intel Xeon).", "Our DFT code, HSE06 single point (8 atoms, 64 k-points): 15 s on 16 vCPUs (AMD EPYC).", "Our DFT code, r²SCAN single point with band energies (8 atoms, 128 k-points, bands at 4 k-points): 12 s on 4 vCPUs (Intel Xeon).", "Our DFT code, r²SCAN DFPT Γ-point phonons, permittivity and Born charges with their ground state (8 atoms, 100 k-points, further k-points of its own for the field's response): 36 s on 16 vCPUs (AMD EPYC).", "pydefect, finite-size charge corrections, 18 runs: 1 to 3 s each on 4 vCPUs, summing to 37 s.", "Its runs, timed or not, include those on the perfect crystal, and the semilocal search for the defect's structures."]}}